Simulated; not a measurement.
{"formula": "RbMgAuS2", "space_group": "Cmme", "property": "electric field gradients and quadrupole couplings", "method": {"name": "r²SCAN+rVV10", "program": "dft", "known_error": "These runs use's own PAW data, which differ from the ground state's."}, "notes": ["The gradients are for atoms at rest. Vzz is the tensor's principal value of largest size. A coupling is the size of eQVzz/h, for the isotope's tabulated quadrupole moment Q (Stone, IAEA, INDC(NDS)-0833, 2021).", "Spin–orbit coupling is left out, which can move the gradients at and beside Au. In our tests it moved some heavy elements' by next to nothing, and Bi's in Bi₂Se₃ by over half.", "The remaining notes are on the crystal's structure and ground state.", "The gap in r²SCAN+rVV10 is typically 20 to 30% too narrow, by our tests.", "With spin–orbit coupling a gap in r²SCAN+rVV10 is usually too narrow, so it needn't be nearer the real one than the gap without."], "values": {"sites": {"Rb": {"Vzz_1e21_V_per_m2": 1.85, "asymmetry": 0.15, "isotope": "87Rb", "quadrupole_coupling_size_MHz": 5.97, "highest_NQR_line_MHz": 3.0}, "Mg": {"Vzz_1e21_V_per_m2": 1.51, "asymmetry": 0.02, "isotope": "25Mg", "quadrupole_coupling_size_MHz": 7.24, "highest_NQR_line_MHz": 2.17}, "Au": {"Vzz_1e21_V_per_m2": -53.2, "asymmetry": 0.52, "Vzz_axis": "towards a neighbouring S", "isotope": "197Au", "quadrupole_coupling_size_MHz": 704, "highest_NQR_line_MHz": 368}, "S": {"Vzz_1e21_V_per_m2": 8.63, "asymmetry": 0.19, "isotope": "33S", "quadrupole_coupling_size_MHz": 14.5, "highest_NQR_line_MHz": 7.28}}}, "structure": {"cell": {"a": 6.29, "b": 13.728, "c": 5.797}, "sites": [["Rb", "4g", 0, 0.25, 0.2798], ["Mg", "4a", 0.25, 0, 0], ["Au", "4d", 0, 0, 0.5], ["S", "8m", 0, 0.1116, 0.8014]], "relaxed_in": "r²SCAN+rVV10", "starting_structure": "a calculated one, made by putting other elements into a structure from the Materials Project or the Crystallography Open Database and relaxing it with the learned potential PET-OMat"}, "ground_state": {"method": "r²SCAN+rVV10", "program": "dft", "energy_above_hull_meV_per_atom": 15, "magnetic_order": "none"}, "notes_on_the_results": {"notes": ["By Löwdin's projections in the DFT code, Au's d orbitals hold 9.71 electrons, and dxy + dx²−y² − (dxz + dyz)/2 − dz² is +0.23, with z along the axis of Vzz. These counts move charge from anions to cations, so they compare only between sites with like neighbours, and to about 0.03 electron. A positive imbalance makes Vzz more positive, but uneven p orbitals, which aren't counted, often outweigh it.", "The gradient at Au is less sure than the known error says. Those of linear gold(I) were 11 to 38% too small, and those of square-planar gold(III) up to 1.9 mm/s off, most of all where the measured one is near zero."]}, "run_times": {"this_property": ["r²SCAN+rVV10 single point with electric field gradients (10 atoms, 160 k-points): 25 s on 4 vCPUs (Intel Xeon).", "r²SCAN+rVV10 single point (10 atoms, 160 k-points): 41 s on 4 vCPUs (Intel Xeon).", "Together these used 4.4 vCPU-minutes."]}}